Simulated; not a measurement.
{"formula": "Y3Pt3Al", "space_group": "Cmcm", "property": "relaxed structure and formation energy", "method": {"name": "r²SCAN", "program": "our DFT code", "known_error": "On alloys and other crystals with few anions or none in our tests, it missed measured formation enthalpies by 0.05 eV per atom and volumes by 1.5% on average. Its competing phases and elements may have used any of our builds. Put on one zero, their energies agreed within 0.13 meV per atom in nine of ten, but about one magnetic run in fifty ended in another state."}, "notes": ["A learned potential took the relaxation's first steps, and DFT finished it. No distortion of lower symmetry was looked for, except any that an order of spins or orbitals brings, so the crystal may be unstable against one.", "The values with spin–orbit coupling rest on a further run, with no atom moved. All the others leave it out. In our tests on six compounds, our DFT code and VASP differed by 0.01 eV per atom on average in the coupling's effect on the formation energy.", "The hull is built from a list of measured and predicted phases of these elements, in the same method. Most of those were relaxed by a learned potential and then loosely by DFT, which in a few left the potential's cell as it was.", "In our tests the cohesive energies of 22 transition metals missed by 0.4 eV per atom on average, and a compound carries its elements' errors in proportion.", "The states at the Fermi level are averaged over about 0.1 eV.", "A label such as Y1 counts that element's sites, in the structure's order.", "The formation energy is relative to hcp Y (ferromagnetic in r²SCAN, unlike the real metal; the moments lower that metal by about 40 meV per Y atom), fcc Pt and fcc Al.", "Our list of phases has no other structure of this formula, so none was compared."], "values": {"formation_energy_eV_per_atom": -1.243, "energy_above_hull_meV_per_atom": 61, "cohesive_energy_eV_per_atom": 5.96, "band_gap_eV": 0.0, "states_at_fermi_level_per_eV_per_atom": 0.5, "unenhanced_sommerfeld_coefficient_mJ_per_K2_per_mol_of_atoms": 1.18, "density_g_per_cm3": 9.71, "volume_Å3_per_atom": 21.47, "magnetic_order": "none", "formation_energy_with_spin_orbit_eV_per_atom": -1.228, "band_gap_with_spin_orbit_eV": 0.0, "states_at_fermi_level_with_spin_orbit_per_eV_per_atom": 0.49, "dimensions_of_bonding": 3, "is_polar": false, "nearest_neighbours_Å": {"Pt–Al": 2.5, "Pt–Pt": 2.88, "Y–Pt": 2.89}, "neighbours": {"Y1": "7 Pt (1 at 2.89, 2 at 3.08 and 4 at 3.13 Å), 6 Y (2 at 3.52 and 4 at 3.70 Å) and 2 Al at 3.59 Å", "Y2": "6 Pt at 2.90 to 3.16 Å, 3 Al (2 at 3.36 and 1 at 3.40 Å) and 5 Y (1 at 3.52, 2 at 3.70 and 2 at 3.79 Å)", "Pt1": "2 Pt at 2.88 Å and 7 Y (1 at 2.89, 4 at 2.90 and 2 at 3.08 Å)", "Pt2": "2 Al at 2.50 Å (107° apart), 2 Pt at 2.88 and 2.99 Å and 6 Y at 3.01 to 3.16 Å", "Al": "4 Pt at 2.50 Å and 6 Y (4 at 3.36 and 2 at 3.40 Å)"}, "lowest_mixture_of_other_formulas": [{"formula": "YPt", "space_group": "Pnma", "share_of_atoms": 0.571, "formation_energy_eV_per_atom": -1.351, "structure_is_from": "the Materials Project"}, {"formula": "YPtAl", "space_group": "Pnma", "share_of_atoms": 0.429, "formation_energy_eV_per_atom": -1.241, "structure_is_from": "the Materials Project"}], "energy_above_that_mixture_meV_per_atom": 61}, "structure": {"cell": {"a": 4.001, "b": 10.471, "c": 14.35}, "sites": [["Y", "4c", 0, 0.0149, 0.25], ["Y", "8f", 0, 0.2894, 0.1083], ["Pt", "4c", 0, 0.7388, 0.25], ["Pt", "8f", 0, 0.4248, 0.5884], ["Al", "4a", 0, 0, 0]], "relaxed_in": "r²SCAN", "before_relaxation": {"source": "a calculated one from the Alexandria database", "space_group": "Cmcm", "cell": {"a": 4.033, "b": 10.542, "c": 14.297}, "sites": [["Y", "4c", 0, 0.0166, 0.25], ["Y", "8f", 0, 0.2917, 0.1073], ["Pt", "4c", 0, 0.7417, 0.25], ["Pt", "8f", 0, 0.4227, 0.5892], ["Al", "4a", 0, 0, 0]]}}, "notes_on_the_results": {"notes": ["No lower state came from starting with parallel or opposed spins."]}, "run_times": {"relaxation_and_ground_state": ["The learned potential PET-MAD, first guess at the structure, which DFT may not use (14 atoms): 15 s on 4 vCPUs (AMD EPYC).", "Our DFT code, r²SCAN single point, 3 runs (14 atoms): from 10 s (120 k-points, light settings) to 40 s (40 k-points, spin-polarised) on 4 vCPUs, summing to 63 s.", "Our DFT code, r²SCAN single point, 9 runs: from 8 s (14 atoms, 120 k-points, spin-polarised, light settings) to 43 s (28 atoms, 90 k-points, spin-polarised, light settings) on 16 vCPUs (AMD EPYC), summing to 2.4 min.", "Our DFT code, r²SCAN relaxation, 2 runs (14 atoms, 6 steps): 14 s (180 k-points) and 18 s (288 k-points) on 16 vCPUs (AMD EPYC).", "Our DFT code, r²SCAN single point with band energies (14 atoms, 160 k-points, bands at 169 k-points): 48 s on 16 vCPUs (Intel Xeon).", "Our DFT code, r²SCAN single point with density of states (14 atoms, 96 k-points, 768-point k-mesh for the density of states): 16 s on 16 vCPUs (AMD EPYC).", "Our DFT code, r²SCAN+SOC single point with density of states (14 atoms, 96 k-points, 768-point k-mesh for the density of states): 42 s on 16 vCPUs (AMD EPYC).", "Together these used 80 vCPU-minutes."]}}